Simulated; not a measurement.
{"formula": "K3PuO4(OH)2·2H2O", "space_group": "P2_1/c", "property": "magnetic ordering temperature, exchange couplings and magnons", "method": {"name": "r²SCAN+U (U = 1 eV on Pu) fit to collinear orders' energies, with a classical Monte Carlo", "program": "The DFT code and UppASD 6.0.2", "known_error": "Our tests had too few crystals with such spins to give its error."}, "notes": ["These values belong to the calculated collinear order, which may well not be the real one, and another order would have others.", "The couplings are from the energies of collinear orders, with the relaxed crystal held. 17 runs were made, in cells of up to 72 atoms. The k-meshes have 12 to 27 points.", "The remaining notes are on the crystal's structure and ground state.", "With spin–orbit coupling a gap in r²SCAN+U is usually too narrow, so it needn't be nearer the real one than the gap without.", "r²SCAN+U can choose the wrong magnetic order, or give one to a crystal that really has none."], "caution": "Some of these results are doubtful; see the notes after them.", "structure": {"cell": {"a": 7.77, "b": 8.33, "c": 7.693, "beta": 119.34}, "sites": [["K", "2a", 0, 0, 0], ["K", "4e", 0.4123, 0.1955, 0.4589], ["Pu", "2c", 0, 0, 0.5], ["O", "4e", 0.1329, 0.1944, 0.5782], ["O", "4e", 0.1707, 0.5649, 0.9038], ["O", "4e", 0.2242, 0.6043, 0.32], ["O", "4e", 0.4455, 0.5026, 0.6881], ["H", "4e", 0.1903, 0.7149, 0.3315], ["H", "4e", 0.3626, 0.5404, 0.5474], ["H", "4e", 0.4307, 0.5376, 0.3019]], "relaxed_in": "r²SCAN+U (U = 1 eV on Pu)", "starting_structure": "a calculated one from the Materials Project"}, "values": {"curie_temperature_K": null}, "ground_state": {"method": "r²SCAN+U", "program": "dft", "energy_above_hull_meV_per_atom": 0, "magnetic_order": "ferromagnetic", "kind_of_order_is_decided_in_this_method": false}, "notes_on_the_results": {"notes": ["Because of the f moments of Pu, none of the figures below is given as a value.", "They are fitted to E = −Σ J e·e over pairs of unit vectors, so a positive J favours parallel spins. There are 6 couplings, out to 8.3 Å, which take in those of longer bonds. The fit misses the energies by 0.00 meV per spin, where those energies span 0.02 meV per spin. The spins are Pu 1.0 μB, by the orders' net moments. Spin–orbit coupling is left out, and the functional describes the f moments of Pu badly, so what follows may be far from the truth.", "No coupling reaches 0.01 meV, so its spins are as good as free, and there are no values.", "The remaining notes are on the crystal's structure and ground state.", "The ground state's moments on plutonium are the spins alone, without the orbital moments that spin–orbit coupling brings. The real moments on plutonium, and their order, may be quite different, or they may vanish.", "The magnetic order is undecided, since the lowest states are too close to rank with confidence.", "The gap depends on the order: in r²SCAN+U and on the same k-points, another state, with opposed spins and no net moment, has a gap that is 0.08 eV wider."]}, "run_times": {"this_property": ["r²SCAN+U single point, 17 runs (spin-polarised): from 24 s (36 atoms, 3×3×3 k-mesh) to 1.8 min (72 atoms, 12 k-points) on 16 vCPUs (AMD EPYC), summing to 16 min."]}}